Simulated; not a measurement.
{"formula": "Sc3RhGa5", "space_group": "Amm2", "property": "electric field gradients and quadrupole couplings", "method": {"name": "r²SCAN", "program": "dft", "known_error": "In our tests on 74 crystals, 83 quadrupole couplings of various elements lay typically 10% from the measured ones, and within 25% four times in five, though small ones can be far off."}, "notes": ["The gradients are for atoms at rest. Vzz is the tensor's principal value of largest size. A coupling is the size of eQVzz/h, for the isotope's tabulated quadrupole moment Q (Stone, IAEA, INDC(NDS)-0833, 2021). A site's number counts its element's sites in the structure's order."], "caution": "Some of these results are doubtful; see the notes after them.", "structure": {"cell": {"a": 4.126, "b": 11.819, "c": 6.423}, "sites": [["Sc", "2a", 0, 0, 0], ["Sc", "4d", 0, 0.2139, 0.3352], ["Rh", "2b", 0.5, 0, 0.3143], ["Ga", "2a", 0, 0, 0.5331], ["Ga", "4e", 0.5, 0.1307, 0.65], ["Ga", "4e", 0.5, 0.1587, 0.0497]], "relaxed_in": "r²SCAN", "starting_structure": "a guess, made by putting other elements into another crystal's structure, and relaxing or resizing it with learned potentials"}, "values": {"sites": {"Sc1": {"Vzz_1e21_V_per_m2": 1.88, "asymmetry": 0.3, "isotope": "45Sc", "quadrupole_coupling_size_MHz": 10.0, "highest_NQR_line_MHz": 2.13}, "Sc2": {"Vzz_1e21_V_per_m2": -3.17, "asymmetry": 0.26, "isotope": "45Sc", "quadrupole_coupling_size_MHz": 16.9, "highest_NQR_line_MHz": 3.59}, "Rh": {"Vzz_1e21_V_per_m2": 1.69, "asymmetry": 0.13}, "Ga1": {"Vzz_1e21_V_per_m2": 4.12, "asymmetry": 1.0, "isotope": "69Ga", "quadrupole_coupling_size_MHz": 17.0, "highest_NQR_line_MHz": 9.82}, "Ga2": {"Vzz_1e21_V_per_m2": -4.17, "asymmetry": 0.37, "Vzz_axis": "at 85° to its shortest bond (to Ga)", "isotope": "69Ga", "quadrupole_coupling_size_MHz": 17.3, "highest_NQR_line_MHz": 8.82}, "Ga3": {"Vzz_1e21_V_per_m2": 5.96, "asymmetry": 0.74, "Vzz_axis": "at 86° to its shortest bond (to Rh)", "isotope": "69Ga", "quadrupole_coupling_size_MHz": 24.7, "highest_NQR_line_MHz": 13.4}}}, "ground_state": {"method": "r²SCAN", "program": "dft", "energy_above_hull_meV_per_atom": 63, "magnetic_order": "none"}, "notes_on_the_results": {"notes": ["By Löwdin's projections, Ga1's p orbital along the axis of Vzz holds 0.76 electrons, and the two across it 0.80 each on average; Ga2's p orbital along the axis of Vzz holds 0.83 electrons, and the two across it 0.76 each on average; Ga3's p orbital along the axis of Vzz holds 0.77 electrons, and the two across it 0.93 each on average. These counts move charge from anions to cations, so they compare only between sites with like neighbours, and to about 0.03 electron. In our tests an imbalance of under 0.2 electron followed the gradient poorly.", "At Sc1, Sc2 and Rh, a coarser mesh of k-points may change the gradient by up to a quarter, or by 0.04 × 10²¹ V/m² where it is small.", "Where the asymmetry is near 1, Vzz's sign and axis say little.", "The remaining notes are on the crystal's structure and ground state.", "The crystal lies 63 meV per atom above another structure of this formula, one built by analogy with a form of Lu₃CoGa₅, in space group P-62m."]}, "run_times": {"this_property": ["r²SCAN single point with electric field gradients, 2 runs (9 atoms): 18 s (1,300 k-points) and 44 s (2,560 k-points) on 16 vCPUs.", "r²SCAN single point (9 atoms, 576 k-points): 73 s on 4 vCPUs (Intel Xeon).", "Together these used 21 vCPU-minutes."]}}